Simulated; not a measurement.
{"formula": "YSnSi", "space_group": "Cmcm", "property": "Bader charges", "method": {"name": "r²SCAN, with Bader's analysis of the density", "program": "our DFT code", "known_error": "In our tests on over 100 crystals, our DFT code's and VASP's mean charges of an element differed by 0.01 e in the median, and by about 0.3 e at most, in perchlorates, where our DFT code's match a calculation with all the electrons."}, "notes": ["A Bader charge is not an oxidation state: in a salt it's usually smaller, and in an alloy it also counts how the atoms share the space.", "Our own script averages the atoms' charges, and gives any maximum of the density on a bond between two like atoms of a non-metal or metalloid to those atoms.", "Electrons between the atoms, as in an electride, count as an atom's unless the density has a maximum there.", "The values leave out spin–orbit coupling."], "structure": {"cell": {"a": 4.233, "b": 16.718, "c": 3.949}, "sites": [["Y", "4c", 0, 0.095, 0.25], ["Sn", "4c", 0, 0.7415, 0.25], ["Si", "4c", 0, 0.4568, 0.25]], "relaxed_in": "r²SCAN", "starting_structure": "a calculated one from the Alexandria database"}, "values": {"mean_charges_e": {"Y": 1.61, "Sn": -0.53, "Si": -1.08}, "mean_basin_volumes_Å3": {"Y": 16.4, "Sn": 28.3, "Si": 25.2}}, "ground_state": {"method": "r²SCAN", "program": "our DFT code", "energy_above_hull_meV_per_atom": 41, "magnetic_order": "none"}, "run_times": {"this_property": ["Our DFT code, r²SCAN single point with Bader charges (6 atoms, 630 k-points): 17 s on 4 vCPUs (AMD EPYC)."]}}